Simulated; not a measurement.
{"formula": "Li4TiTe3O12", "space_group": "P2", "property": "Bader charges", "method": {"name": "r²SCAN, with Bader's analysis of the density", "program": "our DFT code", "known_error": "In our tests on over 100 crystals, our DFT code's and VASP's mean charges of an element differed by 0.01 e in the median, and by about 0.3 e at most, in perchlorates, where our DFT code's match a calculation with all the electrons."}, "notes": ["Sites are numbered by element in the order of the structure's list, and are given only where an element's atoms differ by 0.05 e or more.", "A Bader charge is not an oxidation state: in a salt it's usually smaller, and in an alloy it also counts how the atoms share the space.", "Our own script averages the atoms' charges, and gives any maximum of the density on a bond between two like atoms of a non-metal or metalloid to those atoms.", "The values leave out spin–orbit coupling.", "The remaining notes are on the crystal's structure and ground state.", "The gap in r²SCAN is typically 20 to 30% too narrow, by our tests."], "values": {"mean_charges_e": {"Li": 0.91, "Ti": 2.35, "Te": 3.1, "O": -1.28}, "charges_of_unlike_sites_e": {"Te1": 3.41, "Te2": 3.45, "Te3": 2.44}, "mean_basin_volumes_Å3": {"Li": 3.3, "Ti": 6.9, "Te": 10.6, "O": 14.4}}, "structure": {"cell": {"a": 4.995, "b": 8.794, "c": 5.128, "beta": 94.95}, "sites": [["Li", "1a", 0, 0, 0], ["Li", "1b", 0, 0.3889, 0.5], ["Li", "1c", 0.5, 0.82, 0], ["Li", "1d", 0.5, 0.5467, 0.5], ["Ti", "1a", 0, 0.5862, 0], ["Te", "1b", 0, 0.771, 0.5], ["Te", "1c", 0.5, 0.2911, 0], ["Te", "1d", 0.5, 0.0907, 0.5], ["O", "2e", 0.1961, 0.6033, 0.6881], ["O", "2e", 0.2188, 0.7434, 0.2102], ["O", "2e", 0.2082, 0.9156, 0.7005], ["O", "2e", 0.2677, 0.4386, 0.1342], ["O", "2e", 0.2826, 0.1348, 0.1453], ["O", "2e", 0.2947, 0.2654, 0.6625]], "relaxed_in": "r²SCAN", "starting_structure": "a calculated one from the Materials Project"}, "ground_state": {"method": "r²SCAN", "program": "our DFT code", "energy_above_hull_meV_per_atom": 44, "magnetic_order": "none"}, "run_times": {"this_property": ["Our DFT code, r²SCAN single point with Bader charges (20 atoms, 180 k-points): 30 s on 16 vCPUs (Intel Xeon)."]}}